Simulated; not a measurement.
{"formula": "CaIn5Al", "space_group": "P4/mmm", "property": "electric field gradients and quadrupole couplings", "method": {"name": "r²SCAN", "program": "dft", "known_error": "In our tests on 74 crystals, 83 quadrupole couplings of various elements lay typically 10% from the measured ones, and within 25% four times in five, though small ones can be far off."}, "notes": ["The gradients are for atoms at rest. Vzz is the tensor's principal value of largest size. A coupling is the size of eQVzz/h, for the isotope's tabulated quadrupole moment Q (Stone, IAEA, INDC(NDS)-0833, 2021). A site's number counts its element's sites in the structure's order.", "Spin–orbit coupling is left out, which can move the gradients at and beside In. In our tests it moved some heavy elements' by next to nothing, and Bi's in Bi₂Se₃ by over half.", "At Ca, In1 and In2, a coarser mesh of k-points may change the gradient by up to a quarter, or by 0.04 × 10²¹ V/m² where it is small."], "caution": "Some of these results are doubtful; see the notes after them.", "values": {"sites": {"Ca": {"Vzz_1e21_V_per_m2": 0.01}, "In1": {"Vzz_1e21_V_per_m2": 6.59, "asymmetry": 0.0, "isotope": "115In", "quadrupole_coupling_size_MHz": 123, "highest_NQR_line_MHz": 20.5}, "In2": {"Vzz_1e21_V_per_m2": 10.7, "asymmetry": 0.17, "isotope": "115In", "quadrupole_coupling_size_MHz": 199, "highest_NQR_line_MHz": 33.1}, "Al": {"Vzz_1e21_V_per_m2": 0.06, "asymmetry": 0.0, "Vzz_axis": "along c", "isotope": "27Al", "quadrupole_coupling_size_MHz": 0.202, "highest_NQR_line_MHz": 0.06}}}, "structure": {"cell": {"a": 4.864, "c": 7.571}, "sites": [["Ca", "1a", 0, 0, 0], ["In", "1c", 0.5, 0.5, 0], ["In", "4i", 0, 0.5, 0.2927], ["Al", "1b", 0, 0, 0.5]], "relaxed_in": "r²SCAN", "starting_structure": "a calculated one from the Alexandria database"}, "ground_state": {"method": "r²SCAN", "program": "dft", "energy_above_hull_meV_per_atom": 54, "magnetic_order": "none"}, "notes_on_the_results": {"notes": ["At Al, a coarser mesh of k-points changes the gradient by 61%.", "By Löwdin's projections, Al's p orbital along the axis of Vzz holds 0.72 electrons, and the two across it 0.70 each on average. These counts move charge from anions to cations, so they compare only between sites with like neighbours, and to about 0.03 electron. In our tests an imbalance of under 0.2 electron followed the gradient poorly.", "At Ca the asymmetry comes out as 0.00, and 43Ca's coupling and highest NQR line as 0.013 and 0.003 MHz. Only Vzz is given as a value, and it shows only that the gradient is near zero, since in a metal so small a one may be mostly the k-mesh's noise."]}, "run_times": {"this_property": ["r²SCAN single point with electric field gradients (7 atoms, 2,268 k-points): 9 s on 16 vCPUs (AMD EPYC).", "r²SCAN single point with electric field gradients (7 atoms, 1,210 k-points): 18 s on 4 vCPUs (AMD EPYC).", "r²SCAN single point (7 atoms, 490 k-points): 15 s on 4 vCPUs (AMD EPYC).", "Together these used 4.6 vCPU-minutes."]}}